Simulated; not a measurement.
{"formula": "Ag5VS4Br2", "space_group": "Amm2", "property": "spin–orbit splittings at the band edges", "method": {"name": "r²SCAN with spin–orbit coupling", "program": "dft", "known_error": "In our tests on 11 semiconductors with no atom heavier than tellurium, r²SCAN's split-off energies were typically 5% under the measured ones (in Carrier and Wei, arXiv:cond-mat/0403409), while its gaps are usually too narrow, and its spin splittings have had only one test against measurement (Sakano et al., arXiv:1205.3005)."}, "notes": ["The bands, and so the gap, were made self-consistent with spin–orbit coupling, with no atom moved.", "Coordinates of k are in the reciprocal axes of the conventional cell.", "The remaining notes are on the crystal's structure and ground state.", "r²SCAN puts Cu's and Ag's filled d levels too high, so such a compound's gap is typically 0.6 to 1.1 eV too narrow, and can close."], "caution": "Some of these results are doubtful; see the notes after them.", "structure": {"cell": {"a": 7.491, "b": 11.426, "c": 6.351}, "sites": [["Ag", "2a", 0, 0, 0], ["Ag", "8f", 0.2985, 0.1797, 0.4665], ["V", "2b", 0.5, 0, 0.0386], ["S", "4c", 0.2649, 0, 0.2402], ["S", "4e", 0.5, 0.1532, 0.8345], ["Br", "4d", 0, 0.1758, 0.7115]], "relaxed_in": "r²SCAN", "starting_structure": "a calculated one, made by putting other elements into a structure from the Materials Project or the Crystallography Open Database and relaxing it with the learned potential PET-OMat"}, "values": {"r²SCAN_gap_without_the_coupling_eV": 0.61, "r²SCAN_gap_with_the_coupling_eV": 0.61, "valence_top_at": "zone-boundary point k = (0, 1, 0)", "conduction_bottom_at": "zone-boundary point k = (0, 1, 0)", "valence_spin_splitting_meV": 0, "valence_spin_splitting_coefficient_α_eV_Å": 0.1, "conduction_spin_splitting_meV": 0, "conduction_spin_splitting_coefficient_α_eV_Å": "under 0.05"}, "ground_state": {"method": "r²SCAN", "program": "dft", "energy_above_hull_meV_per_atom": 17, "magnetic_order": "none"}, "notes_on_the_results": {"notes": ["r²SCAN's gap with the coupling, 0.61 eV, is well under HSE06's with spin–orbit coupling, 1.18, which can make the spin splittings many times too large.", "Without the coupling, neither edge is a threefold level that lies clear of the other bands, so no split-off energy is given.", "Spins at the valence edge: the band's two branches lie within 1 meV of each other. Near the zone-boundary point k = (0, 1, 0) they part by 2αk, with a linear coefficient α of 0.10 eV Å along [0 1 0], under 0.05 along [1 0 0], and next to nothing at right angles to both. The spins circle round the point at right angles to k, in Rashba's pattern. Their component along any one axis makes up at most 82% of their squared length, with each direction of k weighted by its splitting squared. Rashba's pattern makes up 89% of the spins' squared length, with the same weights.", "Spins at the conduction edge: the band's two branches lie within 1 meV of each other. Near the zone-boundary point k = (0, 1, 0) they have no splitting that is linear in k, or one with a coefficient under 0.05 eV Å. The fit gives about 0.037, which is too small to be resolved here."]}, "run_times": {"this_property": ["r²SCAN+SOC single point with band energies (12 atoms, 72 k-points, with a search for the band edges over many further k-points): 49 s on 16 vCPUs (AMD EPYC)."]}}